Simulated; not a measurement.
{"material": "amorphous Al₀.₅Si₀.₅N₁.₁₇ on monolayer MoTe₂", "family": "amorphous insulators on monolayer channels", "design": {"channel": "MoTe2", "host": "Al", "guest": "Si", "share": 0.5, "nitrogen": 1}, "what": "one periodic stack of amorphous Al₀.₅Si₀.₅N₁.₁₇ and monolayer MoTe₂, with two interfaces", "formula": "Al43Mo12H8N103Si43Te24", "method": "A stack is periodic, with one perfect trigonal prismatic sheet of 12 formula units between the two faces of a film of the insulator. The film was melted and quenched alone by the learned potential PET-MAD, with every mass set to 25 u, and four hydrogens on each face, which extra anions balance (two H₂O in an oxide). Restraints kept it within 21 Å, the anions apart, and each hydrogen on an anion near its face. That potential, with D3's dispersion, laid the sheet on the film and set the stack's height. Then r²SCAN+rVV10 relaxed its atoms for up to about eight steps at Γ, and r²SCAN at one other k-point lined up the sheet and the film's middle by the potentials at their atoms. The insulator's edges are medians over 5 cells of the glass alone, which PET-MAD quenched and r²SCAN relaxed. They are from PBE0 with 1/ε∞ of exact exchange, in one snapshot of PET-MAD's zero-point and 300 K vibrations. The sheet is cut from the 2H crystal, as r²SCAN+rVV10 relaxes that. Its edges are the free sheet's in HSE06, each moved as spin–orbit coupling moves r²SCAN's. The code is our DFT code, but for the crystal, the spin–orbit shifts and the glass's ε∞, which are VASP's. VASP is version 6.6.1, in our patched build r9 for the channel, and its unpatched build for the permittivity. Stacks and cells of the glass are tested by their structures, with limits of our own, and those that fail are left out of the means. A stack fails if its film flew apart in the melt, if its film is polarised, if it holds a molecule of N₂, or if it partly crystallised. A cell of the glass fails for either of the last two reasons, and also counts as partly crystallised if neighbouring cations' bond-order vectors q₆ overlap by over 0.5 on average. One with a bond between two anions is also run in r²SCAN on 2×2×2 k-points, and fails unless it has a gap of at least 0.5 eV there. Any that fail several tests are counted under only one. The method's own check against measurements was made without these tests. A film counts as polarised if its ions' formal charges, such as −2 for O, add up to a dipole of over 15 e Å, or if its potential varies by over 1 eV with depth. That potential is r²SCAN's at the atoms, less the bulk glass's, averaged over each of six layers 3 Å deep, and without the part that the two surfaces share in the median of this design's films.", "check_against_measurements": {"summary": "This method failed its check, against 20 barriers for holes by photoemission on MoS₂ and WS₂ of one or more layers. A change of insulator was 1.31 eV off (root mean square), where 0.5 was allowed and predicting no change gives 1.28. The values were 1.0 eV off, and the worst, one each of TiO₂ and ZnO, 2.5 eV. Three changes of channel on silica were 0.95 eV off, against 0.57. Six conduction edges by internal photoemission were from 0.4 eV too low to 1.4 eV too high. These figures are from before hydrogen was tethered to the anions in the melt. The channel's gap, which the barrier for electrons subtracts, is unchecked, as are the density, the permittivity and the bonds.", "properties": {}}, "caveats": ["A stack has a gap if r²SCAN gives it over 0.3 eV at its one k-point. The others are averaged in, and the mean is unsound if they are the majority.", "By our own rule, a cell is partly crystallised if its cations' strongest Bragg peak is over half a perfect crystal's. Glassy ones have 0.15 to 0.4 of it, and some lie between.", "The hybrid's gaps of these glasses can miss those of real films by about 2 eV either way. Silica's is 9.9 eV against a measured 8.9 (Afanas'ev and Stesmans, 2000).", "The quick quench leaves defects in some films, such as molecules of water, or silicon with under four anions."], "caution": "Some of these results are doubtful; see the notes after them.", "this_stack": {"electron_barrier_ev": 1.98, "hole_barrier_ev": 0.91, "r2scan_gap_at_one_k_point_ev": 0.955}, "mean_of_all_stacks": {"electron_barrier_ev": 1.534, "hole_barrier_ev": 1.356, "percent_with_a_gap": 75.0}, "stacks_in_the_mean": "8 of 16", "partly_crystallised": false, "strongest_bragg_peak_of_the_cations": 0.191, "closest_pair_across_without_hydrogen": {"atoms": "Te–Al", "angstrom": 2.66}, "hydrogens_on_no_anion": 0, "oxygens_with_two_or_more_hydrogens": 0, "silicons_with_under_four_anions": 2, "quench_ps": 14.4, "structure_from_learned_potential": {"lattice_angstrom": [[12.271, 0.0, 0.0], [-6.135, 10.627, 0.0], [0.0, 0.0, 27.132]], "sites_fractional": [["Mo", 0.2059, 0.6693, 0.0577], ["Te", 0.8683, 0.3376, 0.9947], ["Te", 0.8677, 0.3334, 0.126], ["Mo", 0.3707, 0.0046, 0.0581], ["Te", 0.0353, 0.6694, 0.9937], ["Te", 0.042, 0.6706, 0.1243], ["Mo", 0.204, 0.1689, 0.0603], ["Te", 0.8725, 0.8371, 0.9954], ["Te", 0.8717, 0.8364, 0.1275], ["Mo", 0.3696, 0.5024, 0.0599], ["Te", 0.0361, 0.1677, 0.995], ["Te", 0.0371, 0.1703, 0.1264], ["Mo", 0.5397, 0.8385, 0.0582], ["Te", 0.2035, 0.5011, 0.9926], ["Te", 0.2041, 0.5047, 0.1258], ["Mo", 0.5366, 0.3351, 0.0599], ["Te", 0.2028, 0.0034, 0.9927], ["Te", 0.2066, 0.0042, 0.1265], ["Mo", 0.7042, 0.6699, 0.0608], ["Te", 0.3695, 0.3342, 0.9938], ["Te", 0.3701, 0.3362, 0.1261], ["Mo", 0.8691, 0.0023, 0.061], ["Te", 0.5373, 0.6691, 0.9941], ["Te", 0.5363, 0.6712, 0.1256], ["Mo", 0.7018, 0.1681, 0.0595], ["Te", 0.3718, 0.8377, 0.9918], ["Te", 0.3735, 0.8376, 0.1231], ["Mo", 0.8688, 0.5024, 0.0606], ["Te", 0.5378, 0.1707, 0.992], ["Te", 0.535, 0.1675, 0.1259], ["Mo", 0.0392, 0.8389, 0.0605], ["Te", 0.703, 0.503, 0.994], ["Te", 0.7018, 0.5016, 0.1268], ["Mo", 0.0366, 0.3371, 0.0602], ["Te", 0.7075, 0.0055, 0.9922], ["Te", 0.7018, 0.0023, 0.1263], ["N", 0.8058, 0.9361, 0.5792], ["Al", 0.8466, 0.15, 0.7768], ["N", 0.1672, 0.7135, 0.4028], ["Al", 0.8497, 0.2988, 0.6711], ["N", 0.1283, 0.1683, 0.2793], ["Si", 0.3749, 0.5159, 0.606], ["Al", 0.052, 0.927, 0.4813], ["N", 0.3724, 0.4038, 0.443], ["Al", 0.9743, 0.0334, 0.2964], ["Si", 0.341, 0.0895, 0.3413], ["N", 0.7128, 0.8032, 0.8855], ["N", 0.5552, 0.0235, 0.278], ["N", 0.3224, 0.8184, 0.2306], ["N", 0.9569, 0.4171, 0.4681], ["N", 0.7952, 0.374, 0.6247], ["Si", 0.6971, 0.2716, 0.8453], ["Al", 0.1229, 0.8689, 0.7109], ["Al", 0.0112, 0.1637, 0.6814], ["Al", 0.5341, 0.419, 0.8394], ["N", 0.2214, 0.361, 0.3602], ["Al", 0.1868, 0.1054, 0.6567], ["N", 0.5656, 0.284, 0.8491], ["Si", 0.1042, 0.6694, 0.7797], ["Si", 0.2499, 0.6632, 0.4369], ["Si", 0.6109, 0.0741, 0.63], ["Al", 0.2022, 0.8029, 0.5292], ["Al", 0.7123, 0.9882, 0.6951], ["Si", 0.3251, 0.9416, 0.6285], ["N", 0.0027, 0.923, 0.8462], ["Al", 0.4323, 0.189, 0.8055], ["Si", 0.6526, 0.5278, 0.4421], ["N", 0.0546, 0.0907, 0.3676], ["Si", 0.2591, 0.2704, 0.563], ["Si", 0.9234, 0.7036, 0.5563], ["N", 0.7156, 0.5705, 0.6541], ["N", 0.2323, 0.6638, 0.5004], ["Si", 0.2375, 0.3936, 0.4256], ["N", 0.1853, 0.2263, 0.7023], ["Si", 0.7185, 0.4626, 0.6149], ["N", 0.8171, 0.817, 0.7806], ["Si", 0.45, 0.3247, 0.6339], ["N", 0.1083, 0.2541, 0.5607], ["Si", 0.9721, 0.2946, 0.4405], ["N", 0.5681, 0.589, 0.7311], ["N", 0.8697, 0.0806, 0.842], ["N", 0.0604, 0.9405, 0.7552], ["Al", 0.8054, 0.2979, 0.5672], ["Si", 0.6, 0.1488, 0.5127], ["Si", 0.142, 0.4454, 0.3597], ["Si", 0.0761, 0.349, 0.5995], ["Al", 0.2618, 0.2918, 0.7657], ["Si", 0.4655, 0.7994, 0.6196], ["Al", 0.7493, 0.4625, 0.3783], ["N", 0.9802, 0.7176, 0.6915], ["N", 0.2492, 0.9939, 0.6729], ["Al", 0.6097, 0.0968, 0.7441], ["N", 0.4833, 0.6341, 0.4939], ["N", 0.598, 0.4527, 0.3871], ["N", 0.5505, 0.7152, 0.8074], ["N", 0.9934, 0.0329, 0.4896], ["N", 0.6757, 0.1197, 0.5665], ["Si", 0.8139, 0.4084, 0.4636], ["N", 0.4269, 0.8892, 0.8198], ["N", 0.4279, 0.3345, 0.7845], ["N", 0.9961, 0.4206, 0.5678], ["N", 0.0808, 0.7184, 0.306], ["Al", 0.6219, 0.7482, 0.4642], ["N", 0.1407, 0.6097, 0.7201], ["Al", 0.18, 0.7976, 0.2094], ["N", 0.1072, 0.2929, 0.4598], ["N", 0.3225, 0.015, 0.2846], ["Si", 0.5741, 0.3368, 0.5298], ["N", 0.3333, 0.805, 0.6511], ["Al", 0.046, 0.2206, 0.8335], ["N", 0.9909, 0.8372, 0.4165], ["Al", 0.5849, 0.6133, 0.6623], ["N", 0.1615, 0.1816, 0.8154], ["N", 0.7873, 0.5928, 0.2652], ["N", 0.6149, 0.9384, 0.379], ["N", 0.6448, 0.3099, 0.2717], ["N", 0.4728, 0.0653, 0.6391], ["N", 0.7439, 0.3289, 0.4114], ["N", 0.6302, 0.9597, 0.7557], ["Si", 0.8627, 0.718, 0.4478], ["N", 0.2795, 0.0341, 0.8192], ["Al", 0.9409, 0.7427, 0.2704], ["Al", 0.1233, 0.4656, 0.7584], ["Si", 0.5089, 0.8339, 0.7829], ["Al", 0.5574, 0.4149, 0.7337], ["N", 0.2373, 0.1752, 0.5136], ["N", 0.7205, 0.1872, 0.8892], ["Si", 0.5926, 0.1652, 0.3058], ["N", 0.0659, 0.8384, 0.2259], ["Al", 0.8459, 0.3219, 0.361], ["N", 0.408, 0.7755, 0.4354], ["N", 0.3056, 0.2149, 0.611], ["N", 0.2175, 0.5212, 0.4138], ["N", 0.6002, 0.0809, 0.4601], ["N", 0.0122, 0.0247, 0.6525], ["Si", 0.0993, 0.1814, 0.5027], ["Al", 0.6175, 0.1626, 0.401], ["N", 0.7035, 0.1442, 0.6825], ["Si", 0.1372, 0.0323, 0.8132], ["N", 0.9737, 0.6877, 0.7983], ["Si", 0.9617, 0.8208, 0.7963], ["N", 0.7173, 0.1819, 0.3388], ["N", 0.6982, 0.904, 0.4897], ["Al", 0.9953, 0.5737, 0.6856], ["N", 0.4796, 0.8369, 0.5582], ["N", 0.1983, 0.9668, 0.3665], ["Si", 0.4444, 0.4823, 0.4976], ["N", 0.9285, 0.4823, 0.2461], ["N", 0.973, 0.2688, 0.6461], ["Si", 0.3409, 0.9508, 0.7897], ["N", 0.2271, 0.8231, 0.7536], ["N", 0.4929, 0.1389, 0.3571], ["N", 0.0017, 0.3071, 0.7894], ["Al", 0.4238, 0.5963, 0.755], ["N", 0.9926, 0.3246, 0.3741], ["Al", 0.2667, 0.3926, 0.6816], ["N", 0.1989, 0.9185, 0.481], ["Al", 0.4213, 0.12, 0.6925], ["N", 0.4038, 0.7303, 0.7401], ["N", 0.8362, 0.4216, 0.8318], ["N", 0.8624, 0.4698, 0.3303], ["N", 0.1189, 0.5631, 0.814], ["N", 0.5741, 0.4556, 0.495], ["N", 0.221, 0.4521, 0.6261], ["N", 0.4542, 0.0807, 0.7558], ["Si", 0.2883, 0.7427, 0.7105], ["N", 0.3664, 0.4312, 0.5523], ["N", 0.8308, 0.5482, 0.5713], ["Si", 0.955, 0.529, 0.5974], ["Al", 0.4298, 0.3536, 0.3891], ["Si", 0.7857, 0.4519, 0.272], ["N", 0.4779, 0.1784, 0.5188], ["Al", 0.8469, 0.9249, 0.5169], ["N", 0.1394, 0.5529, 0.3211], ["N", 0.6762, 0.5924, 0.8249], ["Al", 0.6862, 0.023, 0.3191], ["N", 0.3285, 0.2224, 0.3491], ["N", 0.479, 0.6665, 0.6269], ["Si", 0.1888, 0.2162, 0.3373], ["N", 0.9849, 0.8875, 0.3094], ["Al", 0.3048, 0.065, 0.525], ["Si", 0.1983, 0.7122, 0.3413], ["Al", 0.9105, 0.9339, 0.7223], ["N", 0.9078, 0.4183, 0.7206], ["N", 0.8139, 0.5523, 0.4427], ["Al", 0.0675, 0.5373, 0.5147], ["Si", 0.0457, 0.945, 0.3681], ["N", 0.9204, 0.7894, 0.6043], ["Al", 0.1506, 0.9106, 0.2874], ["N", 0.9052, 0.7804, 0.5062], ["N", 0.4967, 0.5174, 0.8833], ["N", 0.0472, 0.6687, 0.5481], ["Si", 0.4611, 0.8487, 0.382], ["Al", 0.8063, 0.553, 0.8097], ["Si", 0.3951, 0.9223, 0.2763], ["N", 0.4906, 0.2877, 0.6878], ["N", 0.9963, 0.3009, 0.8863], ["Al", 0.165, 0.8561, 0.4181], ["Al", 0.6977, 0.0126, 0.4427], ["N", 0.5711, 0.3709, 0.5907], ["N", 0.8544, 0.1449, 0.4307], ["Al", 0.4128, 0.7338, 0.5058], ["Si", 0.7941, 0.3751, 0.7627], ["Al", 0.9876, 0.4194, 0.8368], ["N", 0.6091, 0.9304, 0.6375], ["N", 0.2752, 0.9351, 0.5709], ["Si", 0.6021, 0.6626, 0.8612], ["N", 0.2709, 0.4508, 0.7479], ["N", 0.4311, 0.4514, 0.6505], ["Si", 0.8862, 0.906, 0.6214], ["N", 0.8415, 0.0445, 0.3146], ["Al", 0.923, 0.1314, 0.3715], ["N", 0.7156, 0.3268, 0.5143], ["N", 0.8769, 0.0675, 0.7249], ["N", 0.7128, 0.6872, 0.436], ["N", 0.7098, 0.4475, 0.7586], ["N", 0.3587, 0.8215, 0.3336], ["Si", 0.6678, 0.6852, 0.7762], ["Si", 0.8414, 0.1707, 0.8822], ["Si", 0.0106, 0.5564, 0.2987], ["Al", 0.846, 0.9148, 0.8444], ["Al", 0.6591, 0.9374, 0.5621], ["N", 0.7271, 0.2185, 0.7843], ["Si", 0.8556, 0.7119, 0.6605], ["N", 0.8003, 0.8175, 0.6752], ["H", 0.9565, 0.5016, 0.2106], ["H", 0.7076, 0.5956, 0.2719], ["H", 0.1728, 0.2076, 0.2474], ["H", 0.5766, 0.3104, 0.2506], ["H", 0.3831, 0.8361, 0.8499], ["H", 0.7476, 0.7957, 0.9184], ["H", 0.4183, 0.4957, 0.9027], ["H", 0.0329, 0.3356, 0.9201]]}, "structure_after_r2scan": {"lattice_angstrom": [[12.271, 0.0, 0.0], [-6.135, 10.627, 0.0], [0.0, 0.0, 27.132]], "sites_fractional": [["Mo", 0.2619, 0.6837, 0.0568], ["Te", 0.9152, 0.3565, 0.9943], ["Te", 0.9145, 0.3475, 0.1248], ["Mo", 0.4131, 0.0108, 0.0576], ["Te", 0.0847, 0.6843, 0.9943], ["Te", 0.0921, 0.6861, 0.1192], ["Mo", 0.2545, 0.1803, 0.0597], ["Te", 0.9185, 0.85, 0.9917], ["Te", 0.9179, 0.8528, 0.1252], ["Mo", 0.4101, 0.5093, 0.059], ["Te", 0.0896, 0.1862, 0.9942], ["Te", 0.0838, 0.1843, 0.1235], ["Mo", 0.5895, 0.8592, 0.0546], ["Te", 0.2514, 0.515, 0.9901], ["Te", 0.2515, 0.5178, 0.1264], ["Mo", 0.5856, 0.3533, 0.0592], ["Te", 0.251, 0.0172, 0.9906], ["Te", 0.2532, 0.0146, 0.1268], ["Mo", 0.7544, 0.6825, 0.0587], ["Te", 0.4168, 0.3458, 0.9929], ["Te", 0.4179, 0.3489, 0.1263], ["Mo", 0.9157, 0.016, 0.0571], ["Te", 0.5806, 0.6788, 0.9951], ["Te", 0.5838, 0.6869, 0.1219], ["Mo", 0.7516, 0.1822, 0.0572], ["Te", 0.4193, 0.8516, 0.9886], ["Te", 0.4264, 0.8516, 0.1242], ["Mo", 0.91, 0.5152, 0.0601], ["Te", 0.5818, 0.1833, 0.9925], ["Te", 0.5827, 0.1801, 0.1236], ["Mo", 0.0861, 0.8582, 0.0584], ["Te", 0.7499, 0.5166, 0.9912], ["Te", 0.7481, 0.5176, 0.1273], ["Mo", 0.0858, 0.3568, 0.0586], ["Te", 0.7619, 0.0275, 0.9872], ["Te", 0.7515, 0.017, 0.1238], ["N", 0.7987, 0.9376, 0.5789], ["Al", 0.8411, 0.1493, 0.7797], ["N", 0.16, 0.7135, 0.4026], ["Al", 0.8423, 0.2966, 0.6714], ["N", 0.119, 0.1737, 0.2782], ["Si", 0.3671, 0.5119, 0.6066], ["Al", 0.0436, 0.9273, 0.4798], ["N", 0.3643, 0.4019, 0.443], ["Al", 0.9678, 0.0353, 0.2953], ["Si", 0.3322, 0.0888, 0.3407], ["N", 0.708, 0.7986, 0.8862], ["N", 0.5464, 0.0231, 0.2774], ["N", 0.3146, 0.8203, 0.228], ["N", 0.9484, 0.4139, 0.4672], ["N", 0.8122, 0.3998, 0.6235], ["Si", 0.688, 0.2638, 0.8484], ["Al", 0.1142, 0.8615, 0.7109], ["Al", 0.0027, 0.1622, 0.682], ["Al", 0.5243, 0.4131, 0.8417], ["N", 0.2147, 0.3629, 0.36], ["Al", 0.1784, 0.1028, 0.6575], ["N", 0.557, 0.2778, 0.8505], ["Si", 0.0986, 0.6657, 0.7841], ["Si", 0.2442, 0.6651, 0.4362], ["Si", 0.6001, 0.0693, 0.6308], ["Al", 0.1918, 0.7988, 0.5296], ["Al", 0.7042, 0.9874, 0.6956], ["Si", 0.3141, 0.9362, 0.6291], ["N", 0.9939, 0.9158, 0.8464], ["Al", 0.4235, 0.1829, 0.8072], ["Si", 0.6431, 0.525, 0.4424], ["N", 0.0468, 0.0918, 0.3658], ["Si", 0.2514, 0.2664, 0.5634], ["Si", 0.9119, 0.7076, 0.5553], ["N", 0.7069, 0.5725, 0.6525], ["N", 0.2239, 0.6647, 0.5003], ["Si", 0.2305, 0.394, 0.4254], ["N", 0.1761, 0.2231, 0.7031], ["Si", 0.7093, 0.4682, 0.6129], ["N", 0.808, 0.8117, 0.7805], ["Si", 0.4411, 0.3195, 0.6351], ["N", 0.1007, 0.2526, 0.5605], ["Si", 0.9637, 0.2907, 0.4392], ["N", 0.5602, 0.583, 0.732], ["N", 0.8602, 0.0748, 0.843], ["N", 0.05, 0.9325, 0.7548], ["Al", 0.7992, 0.2901, 0.5672], ["Si", 0.5917, 0.1465, 0.5124], ["Si", 0.1335, 0.4452, 0.3595], ["Si", 0.0698, 0.346, 0.5999], ["Al", 0.2524, 0.2858, 0.7672], ["Si", 0.4574, 0.7962, 0.6204], ["Al", 0.7404, 0.4611, 0.3786], ["N", 0.9708, 0.708, 0.6873], ["N", 0.2392, 0.9886, 0.6738], ["Al", 0.6002, 0.0917, 0.745], ["N", 0.4733, 0.6316, 0.4948], ["N", 0.5894, 0.4504, 0.3873], ["N", 0.5429, 0.711, 0.8079], ["N", 0.985, 0.033, 0.4884], ["N", 0.6676, 0.1194, 0.5678], ["Si", 0.8053, 0.4059, 0.4632], ["N", 0.418, 0.8843, 0.8204], ["N", 0.4183, 0.3282, 0.7866], ["N", 0.9906, 0.4212, 0.5662], ["N", 0.0749, 0.7207, 0.3068], ["Al", 0.6128, 0.7447, 0.4651], ["N", 0.1267, 0.5998, 0.7227], ["Al", 0.1726, 0.7989, 0.2061], ["N", 0.1001, 0.2939, 0.46], ["N", 0.3111, 0.011, 0.2847], ["Si", 0.5651, 0.3332, 0.53], ["N", 0.3231, 0.7997, 0.6525], ["Al", 0.0358, 0.2136, 0.8358], ["N", 0.9817, 0.8363, 0.4155], ["Al", 0.5733, 0.6086, 0.6634], ["N", 0.1501, 0.1739, 0.8158], ["N", 0.7738, 0.5939, 0.2654], ["N", 0.6076, 0.9403, 0.3784], ["N", 0.6356, 0.3122, 0.2719], ["N", 0.4619, 0.0596, 0.6395], ["N", 0.7356, 0.3272, 0.4112], ["N", 0.6162, 0.9519, 0.7542], ["Si", 0.8532, 0.7174, 0.4467], ["N", 0.2698, 0.0272, 0.8196], ["Al", 0.9268, 0.7438, 0.2685], ["Al", 0.1217, 0.4621, 0.7633], ["Si", 0.4982, 0.8278, 0.7829], ["Al", 0.546, 0.4075, 0.736], ["N", 0.229, 0.172, 0.5138], ["N", 0.717, 0.1841, 0.8913], ["Si", 0.5837, 0.1652, 0.3049], ["N", 0.0544, 0.831, 0.2249], ["Al", 0.8378, 0.3227, 0.3599], ["N", 0.4017, 0.7761, 0.4351], ["N", 0.297, 0.2102, 0.6116], ["N", 0.2097, 0.5216, 0.4139], ["N", 0.5936, 0.0803, 0.4598], ["N", 0.0045, 0.0245, 0.653], ["Si", 0.0925, 0.1804, 0.5022], ["Al", 0.6096, 0.1601, 0.3997], ["N", 0.6937, 0.1451, 0.6825], ["Si", 0.1282, 0.026, 0.814], ["N", 0.9636, 0.6803, 0.7975], ["Si", 0.9515, 0.8149, 0.7964], ["N", 0.7097, 0.1832, 0.3375], ["N", 0.6881, 0.9014, 0.4899], ["Al", 0.9697, 0.564, 0.701], ["N", 0.4712, 0.8362, 0.5592], ["N", 0.1914, 0.9689, 0.3679], ["Si", 0.4348, 0.4795, 0.498], ["N", 0.9199, 0.4897, 0.2456], ["N", 0.9625, 0.2659, 0.6451], ["Si", 0.3323, 0.9455, 0.7903], ["N", 0.217, 0.8158, 0.7547], ["N", 0.484, 0.1377, 0.3567], ["N", 0.9965, 0.3051, 0.7914], ["Al", 0.4169, 0.5911, 0.7567], ["N", 0.9837, 0.3233, 0.3734], ["Al", 0.2592, 0.3893, 0.6829], ["N", 0.1867, 0.9128, 0.4817], ["Al", 0.4112, 0.1142, 0.6933], ["N", 0.3902, 0.721, 0.7417], ["N", 0.8261, 0.4149, 0.833], ["N", 0.8537, 0.471, 0.3302], ["N", 0.1109, 0.558, 0.8181], ["N", 0.565, 0.4527, 0.4956], ["N", 0.2128, 0.4488, 0.6272], ["N", 0.4446, 0.0752, 0.7565], ["Si", 0.2763, 0.7342, 0.7113], ["N", 0.3581, 0.4275, 0.5531], ["N", 0.8109, 0.5503, 0.5654], ["Si", 0.9313, 0.5224, 0.5832], ["Al", 0.4211, 0.3525, 0.3882], ["Si", 0.7759, 0.4548, 0.2721], ["N", 0.4692, 0.1747, 0.5194], ["Al", 0.8393, 0.9256, 0.5163], ["N", 0.1299, 0.5522, 0.3209], ["N", 0.6671, 0.5873, 0.826], ["Al", 0.6782, 0.0238, 0.318], ["N", 0.3203, 0.2227, 0.3476], ["N", 0.4705, 0.6629, 0.6276], ["Si", 0.1812, 0.2181, 0.336], ["N", 0.979, 0.8892, 0.3082], ["Al", 0.295, 0.0606, 0.5257], ["Si", 0.1914, 0.7121, 0.3409], ["Al", 0.9026, 0.9327, 0.7229], ["N", 0.8898, 0.4049, 0.7231], ["N", 0.8056, 0.5508, 0.4433], ["Al", 0.0672, 0.5264, 0.5112], ["Si", 0.0393, 0.9461, 0.3669], ["N", 0.9125, 0.7914, 0.6038], ["Al", 0.1398, 0.9032, 0.2864], ["N", 0.8962, 0.7823, 0.5051], ["N", 0.4879, 0.5142, 0.8843], ["N", 0.0347, 0.663, 0.5518], ["Si", 0.4539, 0.8497, 0.3812], ["Al", 0.7954, 0.546, 0.8115], ["Si", 0.3866, 0.9216, 0.2749], ["N", 0.4802, 0.2822, 0.6893], ["N", 0.9891, 0.2903, 0.8887], ["Al", 0.1558, 0.8549, 0.4178], ["Al", 0.6895, 0.0101, 0.442], ["N", 0.5638, 0.3637, 0.5919], ["N", 0.8461, 0.1417, 0.4295], ["Al", 0.4067, 0.735, 0.506], ["Si", 0.7793, 0.3651, 0.7662], ["Al", 0.9779, 0.4104, 0.8402], ["N", 0.6012, 0.9278, 0.6385], ["N", 0.2627, 0.9297, 0.5717], ["Si", 0.5946, 0.6586, 0.8622], ["N", 0.2647, 0.4459, 0.7497], ["N", 0.4227, 0.447, 0.6511], ["Si", 0.8786, 0.9082, 0.6215], ["N", 0.8325, 0.0425, 0.3133], ["Al", 0.9136, 0.1294, 0.3699], ["N", 0.7092, 0.324, 0.5152], ["N", 0.8681, 0.0668, 0.7259], ["N", 0.7027, 0.6845, 0.436], ["N", 0.7008, 0.4433, 0.7594], ["N", 0.3513, 0.8204, 0.3326], ["Si", 0.6591, 0.6797, 0.777], ["Si", 0.8321, 0.1559, 0.8892], ["Si", 0.0026, 0.5597, 0.2987], ["Al", 0.8378, 0.9105, 0.8447], ["Al", 0.6503, 0.9349, 0.5622], ["N", 0.716, 0.2096, 0.7868], ["Si", 0.8463, 0.712, 0.6588], ["N", 0.7941, 0.8172, 0.6755], ["H", 0.9475, 0.5075, 0.2101], ["H", 0.6953, 0.5963, 0.2753], ["H", 0.1612, 0.2171, 0.2465], ["H", 0.5674, 0.3134, 0.2509], ["H", 0.3779, 0.8351, 0.8517], ["H", 0.7457, 0.7898, 0.9182], ["H", 0.4112, 0.4942, 0.9047], ["H", 0.035, 0.327, 0.9208]]}, "definitions": "The barrier for holes is the channel's valence edge less the insulator's, and that for electrons is the insulator's conduction edge less the channel's. By our own rule, the glass's valence edge passes over one filled level for every 20 anions, which in oxides usually puts it 0.2 to 0.7 eV under the highest, and with nitrogen can put it further. Its conduction edge passes over up to as many empty levels that are spread over fewer than ten atoms.", "notes_on_the_results": {"caveats": ["The barriers rest on the dipoles of the film's faces, which the potential and the assumed amount of hydrogen set, and the standard errors leave that out. The potential feels no long-range field, and nothing keeps a film unpolarised. So a stack's barriers are for the film's middle, between faces whose own can differ by up to 1 eV in the stacks that count. An insulator that is grown on a sheet may meet it quite differently, and its screening of the sheet's gap isn't included."]}, "run_times": ["r²SCAN and HSE06 on the channel in our DFT code, 2 runs (3 to 12 atoms): 17 to 235 s each on 16 vCPUs (AMD EPYC, Intel Xeon).", "melt, quench and vibrations of the glass with PET-MAD, 6 runs (130 atoms): 1,259 to 3,785 s each on 4 vCPUs (AMD EPYC, Intel Xeon).", "r²SCAN relaxation of the glass in our DFT code, 5 runs (130 atoms): 117 to 394 s each on 16 vCPUs (AMD EPYC, Intel Xeon).", "levels of the glass in our DFT code, once with HSE06 and twice with dielectric-dependent PBE0, 5 runs (130 atoms): 137 to 277 s each on 16 vCPUs (AMD EPYC, Intel Xeon).", "r²SCAN relaxation of the glass in our DFT code, with no result: 255 s on 16 vCPUs (Intel Xeon).", "melt and quench of the film with PET-MAD, 16 runs (197 atoms): 2,802 to 4,890 s each on 4 vCPUs (AMD EPYC).", "relaxation of the sheet on the film with PET-MAD and D3, 16 runs (233 atoms): 451 to 1,094 s each on 4 vCPUs (AMD EPYC).", "r²SCAN+rVV10 relaxation of the stack in our DFT code, 16 runs (233 atoms): 116 to 344 s each on 16 vCPUs (AMD EPYC, Intel Xeon)."]}